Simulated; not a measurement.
{"material": "amorphous B₄₇N₄₁H₁₂ at 2.816 g/cm³", "nominal_atomic_percent": {"B": 47.0, "H": 12.0, "N": 41.0}, "how_its_cells_were_made": "Learned potentials (NEPs) cooled 6 melts of about 109 atoms (starting temperature 4000 K) at 8.8 to 560 K/ps, at the stated density. Of several coolings of each, the amorphous one of lowest energy was annealed by the learned potential PET-MAD. The amorphous ones were 4 from NEP89. VASP, in r²SCAN+rVV10 without spin, then relaxed each glass's atoms at 0 K. Springs hindered gas molecules from forming while it was hot. The density is an input. So fast a quench leaves far more dangling bonds than a real film has, and the composition may really crystallise or unmix.", "cell": "Number 1 of 4. One cell's values scatter about the glass's.", "atoms_in_the_cell": {"B": 52, "H": 13, "N": 45}, "structure": {"method": "A learned potential's quench, last relaxed in r²SCAN+rVV10 by our DFT code.", "cubic_cell_side_angstrom": 8.925, "positions_angstrom": {"B": [[3.75, 8.48, 8.13], [4.83, 2.16, 5.1], [3.76, 4.3, 0.25], [5.8, 4.28, 5.82], [6.61, 2.87, 2.06], [8.89, 6.18, 8.71], [7.98, 8.52, 0.65], [3.56, 3.45, 6.81], [1.36, 4.11, 8.55], [3.75, 3.89, 4.27], [6.75, 3.81, 4.14], [4.44, 5.82, 7.16], [8.45, 4.45, 1.64], [6.06, 4.96, 0.85], [2.94, 5.32, 5.13], [4.0, 7.6, 5.49], [3.36, 1.02, 5.81], [2.41, 6.41, 8.56], [1.12, 3.61, 5.5], [5.52, 8.02, 8.28], [3.31, 4.64, 1.83], [6.74, 6.48, 1.04], [7.77, 2.34, 5.92], [6.79, 1.3, 3.87], [1.82, 4.49, 2.91], [5.25, 6.0, 2.23], [0.18, 1.9, 1.0], [1.26, 8.55, 8.77], [5.57, 2.03, 1.12], [2.54, 1.89, 8.6], [6.94, 5.58, 3.98], [3.72, 0.22, 3.48], [0.52, 5.4, 4.21], [6.24, 0.19, 6.06], [4.93, 1.57, 7.74], [7.88, 4.87, 6.12], [6.15, 7.91, 3.86], [6.55, 5.54, 8.29], [8.63, 6.88, 2.36], [0.27, 0.32, 2.86], [2.79, 6.71, 3.13], [4.25, 1.03, 1.11], [8.91, 2.7, 3.41], [8.71, 8.18, 7.01], [0.64, 0.88, 5.25], [0.61, 1.53, 7.48], [5.33, 3.98, 8.47], [6.24, 0.38, 1.58], [7.05, 1.6, 8.26], [8.39, 7.67, 4.66], [6.49, 6.93, 6.15], [8.5, 3.68, 8.09]], "H": [[1.43, 2.27, 6.98], [4.23, 6.32, 0.26], [2.01, 7.18, 2.32], [2.21, 1.34, 5.6], [0.71, 3.89, 7.42], [1.99, 4.98, 1.72], [3.97, 5.09, 4.23], [2.98, 8.47, 1.7], [2.28, 8.13, 4.41], [2.85, 2.62, 2.75], [7.36, 8.08, 4.13], [4.39, 2.32, 1.5], [2.43, 8.32, 6.54]], "N": [[6.87, 1.24, 5.31], [3.41, 8.61, 6.51], [6.22, 0.29, 3.05], [6.09, 6.6, 3.21], [3.24, 7.86, 4.1], [5.59, 7.98, 5.33], [3.53, 0.31, 2.09], [3.7, 5.75, 8.53], [6.05, 0.44, 7.51], [7.73, 1.08, 0.59], [0.35, 4.14, 2.98], [6.46, 7.95, 0.71], [8.72, 8.23, 1.95], [3.04, 3.59, 3.0], [5.81, 6.66, 7.5], [3.66, 6.26, 5.97], [0.51, 1.67, 2.44], [8.34, 5.98, 1.26], [5.79, 2.5, 8.59], [7.89, 5.07, 7.76], [0.54, 0.38, 6.6], [2.69, 3.86, 5.58], [4.23, 2.1, 6.51], [8.16, 2.3, 7.43], [2.71, 3.36, 8.31], [6.63, 5.64, 5.49], [7.28, 2.58, 3.35], [3.75, 1.05, 8.6], [4.05, 1.18, 4.46], [0.36, 4.84, 5.56], [2.01, 5.65, 3.95], [2.46, 7.84, 8.67], [0.23, 3.48, 0.54], [1.23, 1.18, 8.9], [7.02, 4.05, 1.52], [7.91, 7.53, 6.08], [7.15, 3.61, 5.7], [0.34, 2.38, 4.99], [1.3, 5.59, 8.57], [4.84, 4.35, 7.01], [5.17, 3.5, 4.61], [8.48, 6.41, 3.78], [3.85, 5.94, 2.33], [8.86, 7.81, 8.46], [0.4, 8.82, 4.24]]}}, "density": {"method": "It's an input.", "g_per_cm3": 2.82}, "pressure": {"method": "The static pressure at that density, in r²SCAN+rVV10 by our DFT code.", "known_error": "It was within 1.5 GPa of VASP's in 19 films. It depends on the quench, and isn't a prediction of a deposited film's stress.", "gpa": 5.4}, "thermal_conductivity": {"method": "Calculated by the harmonic theory of Allen and Feldman, in r²SCAN+rVV10 without spin, by our plane-wave PAW DFT code. That relaxed the cell's atoms again at its volume, to 0.003 eV/Å, and found its force constants by perturbation theory, at 500 eV and the k-point (¼, ¼, ¼). They were interpolated to 4×4×4 wavevectors, with the long-ranged forces of the Born charges. A mode's diffusivity sums its couplings to the others by the heat flux, and we gave that sum's delta function a Gaussian's standard deviation of 2.5 meV, which is four spacings of the lower half of the modes. The modes have Bose–Einstein statistics, and the structure is frozen at every temperature. Anharmonicity, the long free paths of sound waves, any electrons' heat and a film's interfaces are left out.", "known_error": "It failed its check, and can read far too low. For 17 films of silicon nitride, silicon and carbon at room temperature, it gave a median 0.7 of the measured value, and 0.4 to 1.0 for eight in ten. It told them apart no better than one constant does. Hydrogenated silicon came out at a third of the measured value, and a bulk diamond-like carbon at under a tenth. Three carbon films read 0.8 to 1.5 at room temperature, and 0.4 to 0.9 at 100 K.", "cautions": ["Some of these results are doubtful; see the notes after them."], "at_300_k_w_per_m_k": 1.93, "along_x_y_and_z_at_300_k_w_per_m_k": [1.46, 2.31, 2.02], "by_temperature_w_per_m_k": {"100 K": 0.438, "150 K": 0.838, "200 K": 1.25, "250 K": 1.62, "300 K": 1.93, "400 K": 2.4, "500 K": 2.71, "600 K": 2.91}, "notes_on_the_results": {"cautions": ["In this cell, halving or doubling the Gaussian changes the value at 100 K by 31%."]}}, "dielectric_response": {"method": "Perturbation theory in r²SCAN+rVV10 by our DFT code, on a shifted 2×2×2 mesh, with the ions' part from the harmonic modes at Γ. One soft mode can dominate that part in a cell.", "known_error": "These weren't checked against measurements, and defect levels in a quenched cell's gap can inflate them. In 16 cells the electronic constant was a median 7% above that of a method in VASP, and the static one 11%.", "electronic_dielectric_constant": 4.91, "static_dielectric_constant": 8.99, "mean_born_charges_e": {"B": 1.83, "H": -0.08, "N": -2.09}}, "notes_on_the_results": {"remarks": ["2 of the 6 melts ended with crystallites or stacked layers, and are left out."]}, "run_times": ["r²SCAN+rVV10 relaxation, perturbation theory with a field and Allen–Feldman sums in our DFT code (110 atoms): 385 s on 16 vCPUs (AMD EPYC)."]}